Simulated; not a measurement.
{"material": "amorphous SiO₂/largely crystalline HfO₂ with an oxide layer of 50% Ba and 50% Ta", "family": "dipole layers between amorphous silica and largely crystalline hafnia", "design": {"dopant": "Ta", "codopant": "Ba", "share": 50}, "added_cations_1e14_per_cm2": {"Ba": 3.63, "Ta": 3.63}, "method": "Learned potentials made this structure. NEP89 quenched the two films, and PET-MAD relaxed them, and then, with every mass set to 25 u, melted the middle of the stack at 5000 K, held it at 3200 K for 4.5 ps, cooled it to 1400 K in 9 ps and then to 100 K, and relaxed it. r²SCAN at 500 eV (PAW, Γ point, dipole correction) then relaxed it for up to 12 steps, towards 0.12 eV/Å. Atoms tagged 0 stayed where the potentials put them, and those tagged 2 moved as one body. The undoped stacks' and crystalline oxides' values were calculated beforehand in the DFT code, with the same PAW files. A threshold shift is the vacuum step of a blank, which is the same stack with a layer of HfO₂, less this stack's.", "check_against_measurements": "This method missed its check: for six elements, differences between mean shifts were 0.32 V off, where 0.25 was allowed and predicting no change gives 0.44. That supports a large change's direction, and not its size. The other quantities are unchecked. No measured shift was compared for Ba.", "limits": "There is no silicon channel, gate metal or fixed charge, and the layer was put at the interface by hand. The potentials have no explicit long-range electrostatics. PET-MAD's energies favour large dipoles more than r²SCAN's do, so it probably exaggerates differences between layers. The slab's free faces can set its gap. The melt's height is fixed by an assumed volume for each oxide, which the added thickness mostly repeats.", "note": "This is one small glass. Its step scatters from glass to glass by 0.6 to 1.2 V, depending on the layer, so only the mean of many is a prediction. A state's shares are as the DFT code divides it among the atoms, and another division would give other shares.", "zero_of_the_shifts": "The blank only adds HfO₂ to HfO₂, which should shift nothing, yet its vacuum step lies 0.26 ± 0.05 V from that of the stack with no layer, for an unknown cause. So the zero of these shifts is unsure by about that much, and those from the blank were mostly more negative than the measured ones.", "threshold_shift_of_all_cells_V": {"mean": -0.731, "standard_error": 0.082, "cells": 128, "mean_from_the_stack_with_no_layer": -0.466}, "r2SCAN": {"vacuum_step_hafnia_less_silica_eV": -1.543, "slab_gap_eV": 2.17, "highest_filled_state_shares": {"Si": 0.07, "O": 0.93, "Hf": 0.0, "Ba": 0.0, "Ta": 0.0}, "lowest_empty_state_shares": {"Si": 0.0, "O": 0.39, "Hf": 0.46, "Ba": 0.0, "Ta": 0.14}, "threshold_shift_V": 0.383, "largest_force_left_eV_per_angstrom": 0.068, "dopants": {"Ba": {"effective_coordination_number": 5.56, "oxygen_bond_angstrom": 2.704, "share_of_its_oxygens_on_Si": 0.33, "share_of_its_oxygens_on_Hf": 0.5}, "Ta": {"effective_coordination_number": 4.9, "oxygen_bond_angstrom": 1.933, "share_of_its_oxygens_on_Si": 0.11, "share_of_its_oxygens_on_Hf": 0.61}}, "Si_O_Si_bridges": 45, "oxygens_on_one_Si": 6, "O_O_bonds": 0}, "structure_from_the_learned_potentials": {"cell_angstrom": [10.5, 10.5, 30.0], "elements": "Si Si O O Si O Si O Si Si O O O O O O Si O O Si O O Si O O O O O Si O O O O Si O O Si Si O O Si O Si Si O O Si Si O O O O O O Si O O O O O O O Si O O Si O Si Si O O Si O O O O O O Hf O Hf O O O Hf O O O O O O O Hf O O Hf O O O Hf O Hf Hf Hf Hf O Hf O Hf Hf O Hf O O O O O Hf O O Hf Hf O O Hf Hf O O O O O O O O O Hf Hf O O O Hf O Hf Hf O O Ba Ta O O O O Ba Ta O O O Ba O O O Ta O Ta Ba O", "tags": "0101000011100001110111100100111111100110000111000101011000111001111011102221111221112111112212221111212212212112212121122121211112111222112111121111111111111111111111", "positions_angstrom": [[4.026, 0.804, 6.127], [4.955, 8.885, 10.34], [7.85, 9.579, 5.281], [7.799, 6.432, 10.067], [6.425, 9.243, 6.039], [7.815, 1.216, 8.495], [9.622, 6.257, 5.956], [5.628, 2.714, 8.774], [2.263, 8.012, 9.403], [2.672, 2.554, 10.833], [3.25, 5.781, 16.996], [0.784, 2.546, 5.436], [5.471, 4.987, 5.488], [0.204, 5.222, 5.256], [9.85, 6.064, 7.575], [1.812, 9.578, 9.096], [7.168, 2.484, 9.248], [1.981, 7.813, 11.005], [6.724, 6.075, 7.548], [7.085, 5.436, 8.998], [0.049, 4.613, 9.871], [3.619, 3.713, 10.235], [0.111, 4.114, 11.423], [9.876, 7.841, 5.609], [8.093, 5.905, 5.447], [5.94, 10.01, 9.938], [2.8, 4.302, 5.376], [1.184, 4.244, 7.449], [7.077, 7.023, 11.451], [7.218, 2.308, 10.858], [1.538, 6.634, 8.777], [2.085, 1.719, 9.581], [6.854, 5.939, 12.594], [4.699, 3.993, 9.058], [5.625, 5.144, 9.686], [3.598, 0.368, 7.661], [8.024, 10.09, 8.405], [0.564, 6.241, 13.733], [0.032, 5.396, 12.435], [4.524, 2.376, 5.971], [1.084, 0.961, 5.739], [5.212, 10.276, 5.655], [9.383, 9.387, 5.851], [8.782, 9.503, 11.382], [9.477, 3.06, 11.824], [3.42, 1.574, 11.877], [1.238, 4.073, 5.837], [2.177, 0.593, 8.449], [4.113, 4.438, 7.628], [7.63, 2.357, 13.563], [6.049, 7.687, 5.64], [1.408, 7.573, 13.376], [2.629, 0.649, 5.259], [8.615, 9.556, 9.803], [8.209, 2.029, 12.113], [6.734, 9.429, 7.641], [9.28, 9.691, 7.456], [1.032, 0.646, 7.327], [7.837, 3.967, 8.867], [1.535, 3.363, 11.646], [7.853, 8.344, 12.01], [10.432, 10.447, 5.158], [4.257, 4.004, 6.071], [8.677, 0.463, 12.085], [5.58, 7.533, 11.062], [1.241, 8.648, 12.159], [10.26, 8.963, 11.733], [0.467, 5.274, 8.469], [3.385, 0.079, 12.507], [8.9, 9.631, 16.53], [1.849, 10.06, 12.722], [6.55, 6.152, 5.954], [5.48, 9.775, 24.03], [7.946, 8.356, 22.688], [2.93, 9.899, 24.143], [2.261, 3.066, 16.639], [9.174, 1.361, 18.183], [0.155, 1.146, 22.103], [2.621, 2.796, 18.784], [10.453, 9.926, 24.186], [9.782, 1.352, 23.833], [3.886, 8.115, 9.29], [1.38, 9.99, 20.456], [6.797, 10.397, 20.501], [9.549, 4.689, 23.701], [8.003, 6.629, 16.685], [3.936, 2.957, 20.454], [6.545, 6.377, 20.521], [4.02, 0.178, 14.018], [0.197, 8.224, 22.128], [3.042, 6.556, 24.071], [7.97, 4.504, 22.517], [2.681, 10.011, 18.721], [0.545, 3.015, 23.98], [8.415, 6.382, 24.161], [6.702, 9.96, 22.46], [2.473, 9.943, 16.577], [6.642, 1.122, 18.27], [5.389, 4.861, 22.09], [7.805, 6.558, 18.814], [5.51, 1.3, 22.225], [5.088, 7.99, 19.847], [4.185, 8.238, 23.582], [1.875, 3.011, 22.454], [7.951, 10.036, 18.412], [2.698, 8.265, 22.167], [1.586, 9.962, 22.537], [4.06, 9.439, 11.647], [4.237, 1.052, 23.834], [10.413, 1.256, 19.964], [3.667, 8.148, 18.272], [9.607, 8.031, 23.738], [0.355, 6.442, 24.042], [5.404, 8.247, 21.9], [2.775, 4.803, 22.227], [0.232, 4.78, 22.054], [5.762, 1.742, 24.842], [5.106, 4.635, 20.099], [9.278, 2.934, 20.185], [8.632, 2.962, 24.542], [6.911, 6.33, 22.644], [10.321, 4.71, 20.007], [8.021, 0.872, 23.112], [9.256, 6.501, 20.4], [4.304, 4.939, 23.736], [7.861, 2.911, 18.511], [9.189, 8.028, 18.447], [3.797, 6.234, 19.819], [1.396, 4.643, 18.523], [3.461, 3.016, 23.905], [0.733, 6.498, 17.028], [8.799, 4.773, 18.572], [1.294, 2.923, 20.422], [5.533, 6.768, 24.018], [2.715, 1.147, 22.313], [1.668, 6.466, 22.473], [5.327, 1.246, 19.972], [4.24, 9.852, 20.078], [5.993, 4.295, 24.522], [1.306, 1.17, 18.483], [9.542, 7.702, 16.423], [3.852, 1.192, 18.49], [10.43, 8.248, 20.038], [6.822, 2.809, 23.603], [1.293, 6.549, 20.246], [4.347, 3.773, 18.185], [0.276, 1.1, 16.047], [1.233, 4.62, 16.372], [6.678, 8.42, 18.731], [9.819, 6.763, 14.605], [1.261, 8.401, 18.504], [1.575, 5.26, 14.56], [7.946, 4.823, 14.541], [5.058, 4.886, 16.867], [4.032, 7.71, 14.874], [5.897, 5.882, 18.236], [6.734, 3.672, 16.947], [5.946, 1.711, 15.351], [6.492, 3.119, 19.948], [5.145, 4.63, 15.035], [5.501, 9.84, 16.287], [2.313, 6.723, 18.467], [9.321, 10.005, 19.978], [3.953, 9.394, 15.503], [4.22, 6.09, 12.933], [10.168, 3.762, 16.074]]}, "structure_after_r2SCAN": {"cell_angstrom": [10.5, 10.5, 30.0], "elements": "Si Si O O Si O Si O Si Si O O O O O O Si O O Si O O Si O O O O O Si O O O O Si O O Si Si O O Si O Si Si O O Si Si O O O O O O Si O O O O O O O Si O O Si O Si Si O O Si O O O O O O Hf O Hf O O O Hf O O O O O O O Hf O O Hf O O O Hf O Hf Hf Hf Hf O Hf O Hf Hf O Hf O O O O O Hf O O Hf Hf O O Hf Hf O O O O O O O O O Hf Hf O O O Hf O Hf Hf O O Ba Ta O O O O Ba Ta O O O Ba O O O Ta O Ta Ba O", "tags": "0101000011100001110111100100111111100110000111000101011000111001111011102221111221112111112212221111212212212112212121122121211112111222112111121111111111111111111111", "positions_angstrom": [[4.026, 0.804, 6.127], [4.926, 8.86, 10.286], [7.85, 9.579, 5.281], [7.73, 6.469, 10.07], [6.425, 9.243, 6.039], [7.815, 1.216, 8.495], [9.622, 6.257, 5.956], [5.628, 2.714, 8.774], [2.247, 8.004, 9.366], [2.64, 2.548, 10.838], [3.059, 5.566, 16.82], [0.784, 2.546, 5.436], [5.471, 4.987, 5.488], [0.204, 5.222, 5.256], [9.85, 6.064, 7.575], [1.802, 9.575, 9.084], [7.164, 2.486, 9.241], [1.933, 7.789, 10.961], [6.724, 6.075, 7.548], [7.06, 5.445, 9.004], [0.008, 4.552, 9.822], [3.609, 3.691, 10.24], [0.06, 4.082, 11.371], [9.876, 7.841, 5.609], [8.093, 5.905, 5.447], [6.005, 9.914, 9.945], [2.8, 4.302, 5.376], [1.184, 4.244, 7.449], [6.976, 7.028, 11.446], [7.182, 2.283, 10.849], [1.534, 6.61, 8.766], [2.07, 1.7, 9.595], [6.769, 5.907, 12.553], [4.688, 3.98, 9.056], [5.598, 5.139, 9.688], [3.598, 0.368, 7.661], [8.024, 10.09, 8.405], [0.499, 6.191, 13.629], [-0.02, 5.411, 12.299], [4.524, 2.376, 5.971], [1.084, 0.961, 5.739], [5.212, 10.276, 5.655], [9.383, 9.387, 5.851], [8.719, 9.453, 11.365], [9.438, 3.034, 11.83], [3.352, 1.592, 11.935], [1.238, 4.073, 5.837], [2.177, 0.593, 8.449], [4.113, 4.438, 7.628], [7.571, 2.25, 13.53], [6.049, 7.687, 5.64], [1.369, 7.529, 13.342], [2.629, 0.649, 5.259], [8.641, 9.526, 9.784], [8.181, 1.977, 12.082], [6.734, 9.429, 7.641], [9.28, 9.691, 7.456], [1.032, 0.646, 7.327], [7.821, 3.978, 8.892], [1.494, 3.358, 11.63], [7.72, 8.364, 12.008], [10.432, 10.447, 5.158], [4.257, 4.004, 6.071], [8.693, 0.431, 12.039], [5.459, 7.51, 11.089], [1.171, 8.592, 12.115], [10.154, 8.83, 11.779], [0.467, 5.274, 8.469], [3.298, 0.045, 12.445], [8.754, 9.467, 16.374], [1.754, 10.035, 12.628], [6.55, 6.152, 5.954], [5.268, 9.558, 23.836], [7.734, 8.139, 22.493], [2.719, 9.682, 23.949], [2.091, 2.861, 16.457], [9.001, 1.182, 17.988], [-0.057, 0.943, 21.91], [2.442, 2.589, 18.592], [10.242, 9.71, 23.992], [9.57, 1.135, 23.639], [3.866, 8.094, 9.23], [1.179, 9.781, 20.268], [6.596, 10.192, 20.315], [9.337, 4.473, 23.506], [7.852, 6.466, 16.504], [3.736, 2.756, 20.268], [6.345, 6.149, 20.319], [3.947, 0.0, 13.946], [-0.011, 8.001, 21.94], [2.83, 6.339, 23.877], [7.758, 4.287, 22.322], [2.506, 9.804, 18.517], [0.334, 2.798, 23.786], [8.203, 6.165, 23.967], [6.49, 9.743, 22.266], [2.345, 9.727, 16.392], [6.467, 0.941, 18.093], [5.184, 4.638, 21.9], [7.627, 6.36, 18.616], [5.298, 1.083, 22.03], [4.912, 7.772, 19.635], [3.973, 8.021, 23.387], [1.663, 2.794, 22.26], [7.771, 9.842, 18.218], [2.486, 8.048, 21.973], [1.375, 9.745, 22.343], [3.954, 9.507, 11.472], [4.025, 0.835, 23.64], [10.231, 1.052, 19.762], [3.5, 7.933, 18.06], [9.395, 7.814, 23.544], [0.143, 6.225, 23.848], [5.19, 8.026, 21.701], [2.564, 4.586, 22.032], [0.024, 4.565, 21.862], [5.551, 1.525, 24.648], [4.911, 4.43, 19.909], [9.083, 2.728, 20.01], [8.421, 2.745, 24.348], [6.699, 6.113, 22.45], [10.127, 4.509, 19.818], [7.809, 0.655, 22.918], [9.06, 6.298, 20.224], [4.093, 4.722, 23.541], [7.683, 2.715, 18.355], [9.014, 7.834, 18.281], [3.6, 6.027, 19.634], [1.217, 4.421, 18.342], [3.249, 2.799, 23.71], [0.553, 6.292, 16.89], [8.624, 4.571, 18.384], [1.097, 2.709, 20.225], [5.322, 6.551, 23.824], [2.503, 0.93, 22.118], [1.456, 6.249, 22.279], [5.142, 1.045, 19.777], [4.057, 9.635, 19.865], [5.781, 4.078, 24.328], [1.134, 0.953, 18.285], [9.392, 7.547, 16.273], [3.678, 0.994, 18.303], [10.248, 8.054, 19.853], [6.61, 2.592, 23.408], [1.091, 6.335, 20.048], [4.173, 3.577, 18.005], [0.143, 0.925, 15.833], [1.092, 4.437, 16.199], [6.523, 8.225, 18.57], [9.72, 6.675, 14.464], [1.085, 8.207, 18.316], [1.472, 5.154, 14.425], [7.839, 4.706, 14.445], [4.883, 4.697, 16.679], [4.022, 7.489, 14.736], [5.688, 5.765, 18.016], [6.56, 3.515, 16.805], [5.831, 1.518, 15.218], [6.298, 2.926, 19.769], [4.972, 4.389, 14.859], [5.401, 9.64, 16.188], [2.133, 6.521, 18.288], [9.131, 9.81, 19.784], [3.876, 9.159, 15.385], [4.132, 5.871, 12.766], [10.029, 3.599, 15.846]]}, "run_times": ["melt and quench of 2 cells with the learned potential PET-MAD, 64 runs (166 atoms): 1,967 to 9,373 s each on 4 vCPUs (AMD EPYC, Intel Xeon).", "r²SCAN relaxation, 128 runs (166 atoms): 128 to 1,095 s each on 16 vCPUs (AMD EPYC, Intel Xeon).", "HSE06 single point, 4 runs (166 atoms): 546 to 1,048 s each on 16 vCPUs (AMD EPYC, Intel Xeon)."]}